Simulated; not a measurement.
{"formula": "In3Ga8Sn3", "space_group": "Immm", "property": "Mössbauer parameters", "of": {"nucleus": "119Sn"}, "method": {"name": "r²SCAN", "program": "dft", "known_error": "In our tests its isomer shifts missed 27 measured ones by 0.12 mm/s on average, and its splittings were typically a quarter off, and too large for tin(II)."}, "notes": ["The parameters are for atoms at rest. Velocities are for the γ ray of 23.87 keV. The splitting has the sign of eQVzz, for the excited level's tabulated quadrupole moment Q of −132 mb (Stone, IAEA, INDC(NDS)-0833, 2021). A site's number counts its element's sites in the structure's order.", "The isomer shift is against CaSnO₃ or SnO₂, from the density at the nucleus by a straight line that is fitted to the measured shifts of 27 sites. How well it ranks similar crystals hasn't been tested.", "Spin–orbit coupling is left out, which can move the gradients at and beside In and Sn. In our tests it moved some heavy elements' by next to nothing, and Bi's in Bi₂Se₃ by over half.", "Where the asymmetry is near 1, the signs and Vzz's axis say little.", "The remaining notes are on the crystal's structure and ground state.", "r²SCAN puts grey tin, the reference for Sn, about 0.1 eV per atom too far below white tin, the metal (against the real difference in Mehl et al., arXiv:2010.07168). So a metal's formation energy can be about 0.1 eV too high for each Sn atom, as our fit to measured intermetallics also finds, with a wide scatter. That changes its energy above the hull only where elemental Sn is a competing phase."], "structure": {"cell": {"a": 4.305, "b": 11.414, "c": 12.811}, "sites": [["In", "2a", 0, 0, 0], ["In", "4i", 0, 0, 0.3139], ["Ga", "8l", 0, 0.2488, 0.1607], ["Ga", "8l", 0, 0.3891, 0.326], ["Sn", "2d", 0.5, 0, 0.5], ["Sn", "4h", 0, 0.219, 0.5]], "relaxed_in": "r²SCAN", "starting_structure": "a calculated one from the Alexandria database"}, "values": {"sites": {"Sn1": {"isomer_shift_mm_per_s": 2.94, "quadrupole_splitting_mm_per_s": -0.85, "Vzz_1e21_V_per_m2": 10.3, "asymmetry": 0.01, "Vzz_axis": "along b"}, "Sn2": {"isomer_shift_mm_per_s": 2.64, "quadrupole_splitting_mm_per_s": 0.27, "Vzz_1e21_V_per_m2": -2.87, "asymmetry": 0.87, "Vzz_axis": "along a"}}, "mean_isomer_shift_mm_per_s": 2.74}, "ground_state": {"method": "r²SCAN", "program": "dft", "energy_above_hull_meV_per_atom": 117, "magnetic_order": "none"}, "notes_on_the_results": {"notes": ["At Sn2, a coarser mesh of k-points changes the quadrupole splitting by 0.01 mm/s.", "By Löwdin's projections, Sn1's valence shell holds 1.62 s and 2.20 p electrons, of which the p orbital along the axis of Vzz holds 0.65 electrons, and the two across it 0.77 each on average; Sn2's valence shell holds 1.47 s and 2.29 p electrons, of which the p orbital along the axis of Vzz holds 0.79 electrons, and the two across it 0.75 each on average. These counts move charge from anions to cations, so they compare only between sites with like neighbours, and to about 0.03 electron. In our tests an imbalance of under 0.2 electron followed the gradient poorly. In a few test crystals an s electron was worth about +3.6 mm/s of shift, and a p electron −0.4."]}, "run_times": {"this_property": ["r²SCAN single point with electric field gradients, 2 runs (14 atoms): 15 s (288 k-points) and 26 s (640 k-points) on 16 vCPUs (Intel Xeon).", "r²SCAN single point (14 atoms, 288 k-points): 21 s on 16 vCPUs (Intel Xeon).", "Together these used 17 vCPU-minutes."]}}